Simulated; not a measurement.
{"formula": "Lu5Si3B", "space_group": "P6_3/mcm", "property": "electric field gradients and quadrupole couplings", "method": {"name": "r²SCAN", "program": "dft", "known_error": "In our tests on 74 crystals, 83 quadrupole couplings of various elements lay typically 10% from the measured ones, and within 25% four times in five, though small ones can be far off."}, "notes": ["The gradients are for atoms at rest. Vzz is the tensor's principal value of largest size. A coupling is the size of eQVzz/h, for the isotope's tabulated quadrupole moment Q (Stone, IAEA, INDC(NDS)-0833, 2021). A site's number counts its element's sites in the structure's order.", "Spin–orbit coupling is left out, which can move the gradients at and beside Lu. In our tests it moved some heavy elements' by next to nothing, and Bi's in Bi₂Se₃ by over half."], "caution": "Some of these results are doubtful; see the notes after them.", "values": {"sites": {"Lu1": {"Vzz_1e21_V_per_m2": 2.44, "asymmetry": 0.0, "isotope": "175Lu", "quadrupole_coupling_size_MHz": 206, "highest_NQR_line_MHz": 44.1}, "Lu2": {"Vzz_1e21_V_per_m2": -12.7, "asymmetry": 0.17, "isotope": "175Lu", "quadrupole_coupling_size_MHz": 1073, "highest_NQR_line_MHz": 229}, "Si": {"Vzz_1e21_V_per_m2": 3.32, "asymmetry": 0.31}, "B": {"Vzz_1e21_V_per_m2": 0.63, "asymmetry": 0.0, "Vzz_axis": "along c", "isotope": "11B", "quadrupole_coupling_size_MHz": 0.618, "highest_NQR_line_MHz": 0.309}}}, "structure": {"cell": {"a": 8.277, "c": 6.133}, "sites": [["Lu", "4d", "1/3", "2/3", 0], ["Lu", "6g", 0.2385, 0, 0.25], ["Si", "6g", 0.5999, 0, 0.25], ["B", "2b", 0, 0, 0]], "relaxed_in": "r²SCAN", "starting_structure": "a calculated one from the Materials Project"}, "ground_state": {"method": "r²SCAN", "program": "dft", "energy_above_hull_meV_per_atom": 157, "magnetic_order": "none"}, "notes_on_the_results": {"notes": ["By Löwdin's projections, B's p orbital along the axis of Vzz holds 0.75 electrons, and the two across it 0.86 each on average. These counts move charge from anions to cations, so they compare only between sites with like neighbours, and to about 0.03 electron. In our tests an imbalance of under 0.2 electron followed the gradient poorly.", "At Lu1, Lu2 and Si, a coarser mesh of k-points may change the gradient by up to a quarter, or by 0.04 × 10²¹ V/m² where it is small."]}, "run_times": {"this_property": ["r²SCAN single point with electric field gradients (18 atoms, 704 k-points): 36 s on 16 vCPUs (Intel Xeon).", "r²SCAN single point with electric field gradients (18 atoms, 288 k-points): 59 s on 4 vCPUs (Intel Xeon).", "r²SCAN single point (18 atoms, 288 k-points): 54 s on 4 vCPUs (Intel Xeon).", "Together these used 17 vCPU-minutes."]}}